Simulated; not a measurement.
{"formula": "CsCuAlF6", "space_group": "Pnma", "property": "lattice thermal conductivity", "of": {"temperature_K": 300}, "method": {"name": "harmonic phonons by finite displacements in r²SCAN", "program": "Our DFT code for the forces and phonopy 4.13 for the interpolation, with our own scripts for the force constants and sums", "known_error": "In our tests of r²SCAN, 11 of 136 crystals with a measured structure had an imaginary mode, and in 7 crystals whose lowest mode was at 20i to 73i cm⁻¹, VASP's lay within 9 cm⁻¹ of it."}, "notes": ["The remaining notes are on the crystal's structure and ground state.", "r²SCAN can choose the wrong magnetic order, or give one to a crystal that really has none."], "caution": "The crystal's structure or ground state is in some doubt; see the notes after the results.", "structure": {"cell": {"a": 6.987, "b": 7.144, "c": 10.174}, "sites": [["Cs", "4c", 0.0111, 0.25, 0.3711], ["Cu", "4c", 0.2212, 0.25, 0.7434], ["Al", "4a", 0, 0, 0], ["F", "4c", 0.0357, 0.25, 0.0379], ["F", "4c", 0.467, 0.25, 0.8214], ["F", "8d", 0.1504, 0.0204, 0.8578], ["F", "8d", 0.2065, 0.5529, 0.0976]], "relaxed_in": "r²SCAN", "starting_structure": "a calculated one from the Materials Project"}, "values": {"conductivity_W_per_m_K": null}, "ground_state": {"method": "r²SCAN", "program": "our DFT code", "energy_above_hull_meV_per_atom": 0, "magnetic_order": "antiferromagnetic"}, "notes_on_the_results": {"notes": ["No conductivity was calculated, since the Boltzmann equation needs every phonon to be real.", "There are imaginary modes at 3 of the 8 wavevectors that were calculated. The lowest calculated mode is 45i cm⁻¹ at Γ. It has 70% of its kinetic energy on F, 17% on Al and 14% on Cs, and moves the atoms mostly along b. F moves furthest. So the crystal would distort at 0 K, unless zero-point motion prevents it. Heat can make such a structure stable, which harmonic phonons can't show.", "The remaining notes are on the crystal's structure and ground state.", "Without a U, the gap in r²SCAN of a compound with moments on an open d shell can be several times too narrow."]}, "run_times": {"this_property": ["Our DFT code, r²SCAN single point, 140 runs (spin-polarised): from 45 s (36 atoms, 64 k-points) to 3.4 min (72 atoms, 32 k-points) on 16 vCPUs (AMD EPYC), summing to 4.2 h.", "Our DFT code, PBEsol+U single point, 2 runs (36 atoms, 24 k-points, spin-polarised): 49 to 59 s each on 4 vCPUs (AMD EPYC).", "Our DFT code, PBEsol+U single point (36 atoms, 72 k-points, spin-polarised): 39 s on 16 vCPUs (AMD EPYC).", "Our DFT code, PBEsol+U search for the lowest filling of the orbitals (36 atoms, 8 k-points, spin-polarised, light settings): 3.0 min on 4 vCPUs (AMD EPYC).", "Our DFT code, PBEsol+U relaxation (36 atoms, 24 k-points, spin-polarised, 6 steps): 35 s on 16 vCPUs (AMD EPYC).", "Our DFT code, PBEsol+U single point with band energies, 3 runs (36 atoms, 72 k-points, spin-polarised): from 39 s (bands at 8 k-points) to 52 s (bands at 56 k-points) on 16 vCPUs (AMD EPYC), summing to 2.2 min.", "Our DFT code, PBEsol+U DFPT permittivity and Born charges with their ground state (36 atoms, 24 k-points, further k-points of its own for the field's response, spin-polarised): 95 s on 16 vCPUs (Intel Xeon).", "phonopy, phonon spectrum and thermal properties from given force constants (36 atoms): 7 s on 4 vCPUs (AMD EPYC).", "phonopy, phonon density of states from given force constants (36 atoms): 3 s on 4 vCPUs (AMD EPYC).", "Together these used 68 vCPU-hours."]}}